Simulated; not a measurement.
{"subject": "A step of wet etching: the Si–Si bond of Si(SiH₃)F₂–SiH₃, attacked in water by H₂O₂, as an oxidant, with 6 further water molecules", "context": "The cluster is a free molecule that stands for one site of silicon, with no lattice to hold it. The etchant is met in peroxide baths. Clusters and etchants are crossed systematically, so this needn't be a workable etch, and one step's rate isn't a film's etch rate.", "cluster_smiles": "F[Si:1](F)([SiH3])[SiH3:2]", "etchant_smiles": "[OH:3][OH:4]", "numbered_atoms": "1 is the centre, 2 leaves it, and 3 or an atom like it attacks, and parts from 4. Protons on N, O, S and halogens are free to move, so the names are of the starting forms.", "total_charge": 0, "method": {"search": "A learned potential (OrbMol-v2), with a correction for the solvent that we fitted to DFT, searched at random for the complexes, intermediates and saddles, with protons passing directly or by way of the other molecules. It kept only paths on which the named etchant breaks the named bond, though a water may bind the centre too, and which leave the cluster's other bonds whole. So an attack by another of the molecules, on another bond or on a capping group may be faster. Most of that search ran on a quicker network that we taught to copy the potential, which then refined the lowest. All structures are closed shells, so no path by way of radicals, or of the solid's own electrons and holes, was searched.", "structures_and_vibrations": "B3LYP-D4 in PySCF, in a C-PCM continuum of water with SMD's radii (but at least 2 Å for metals), then converged the lowest candidates, followed each saddle downhill to both its ends by relaxations in short steps, and gave the vibrations, by differences of its forces. Its basis is def2-SVP on H to F, and def2-TZVP on heavier atoms without the main groups' f functions, with diffuse functions on N, chalcogens and halogens. Every structure, vibration and energy here is from DFT or beyond. ", "energies": "Final energies are single points by PySCF, in the def2-TZVPD basis with density fitting, in SMD's continuum of water at 25 °C, with SMD18's radii for Br and I and at least 2 Å for each metal. Elements past Kr have def2's scalar-relativistic core potentials, and there is no other relativity, no spin–orbit coupling and no counterpoise correction. The second continuum is C-PCM, with 1.2 times the van der Waals radii (1.32 Å for H, and at least 2.4 Å for metals) and no surface tensions. The values in a vacuum are on the same structures. There most ions with two or more negative charges don't bind their last electrons, which only the basis holds in. CCSD(T) is a composite estimate of its basis limit in a vacuum, with ωB97M-V's solvation energy added: Hartree–Fock in quadruple zeta, MP2's correlation extrapolated from triple and quadruple zeta (both by PySCF), and Psi4's DLPNO-CCSD(T) less its local MP2 in triple zeta, with its normal cut-offs, but for a tight one on pairs and looser ones on triples. The bases are jun-cc-pV(n+d)Z for H, B to F and Al to Cl, cc-pwCVnZ for the d block, and aug-cc-pwCVnZ less its highest diffuse shell for the heavier p block, with core potentials from Cu on. The d block's outer cores and the heavier p block's d shells are correlated, and other cores are frozen. On 14 small reactions of ours, the local approximation was 0.014 eV (0.6% of their mean size) from canonical CCSD(T) on average, and at most 0.04 eV (3%), and bound every complex a little too weakly.", "charges_and_bond_orders": "Charges, Wiberg's bond orders (both in intrinsic atomic orbitals) and frontier levels are ωB97M-V's in SMD. Atoms are numbered by their lines in that point's own structure, and angles are in degrees.", "free_energies": "A free energy adds to each method's energy the zero-point and thermal terms of a rigid rotor and harmonic oscillator, with Grimme's free-rotor entropy for soft modes, at 1 mol/L. Each state is the lowest arrangement that was found for it, with no symmetry number or entropy of conformers, so values are for one bond. Changes of conformer and of hydrogen bonds, the moves of protons away from an intermediate's centre or within the reactants' and products' complexes, and a metal's uptake of water are all taken to be fast.", "barriers_and_rates": "The barrier is the largest rise in free energy along the path, from the separate reactants, their complex, or any intermediate that is reached before that rise's top. B3LYP-D4, with estimated thermal terms, judges which minima off the path are so reached. But where such a minimum seemed deep enough to raise the barrier, and its way in lay within about 30 kJ/mol of that top, ωB97M-V at 25 °C settles it for all methods. Every method's barrier is along the path that is lowest by ωB97M-V, which needn't be its own lowest. Rates are Eyring's, with no tunnelling or recrossing. The continuum is that of pure water at 25 °C at every temperature, which is a rough stand-in for a hot or concentrated bath, and its own entropy is counted in the energy. Bringing molecules together costs a gas's entropy here, so a barrier from the separate reactants probably grows too fast with temperature, by roughly 15 kJ/mol in 100 K, and these rates give no reliable activation energy."}, "known_errors": "These calculations missed their check against measurements, in every method. On 31 measured rates of molecules in water, ωB97M-V's barriers are 13 kJ/mol (17%) off on average, which is over a hundredfold in rate. It orders 49 of 53 clearly different pairs of molecules' rates rightly, but its differences are about as far off as the measured ones are large. Against 19 etch rates of Si, Ge and their compounds, each taken as one site's barrier, it's 27 kJ/mol (30%) off, and orders only 16 of 21 clear pairs rightly, so it doesn't predict selectivities. Its 22 activation energies are 30 kJ/mol (51%) too low on average. No molecule tested an oxidation, fluoride's attack on Si, or any bond of Si or Ge but Si–O, and nothing tested HfO₂, ZrO₂, a low-k film or any III–V compound but AlN. For Si–Si and Si–H bonds, ωB97M-V's barriers are 4 kJ/mol (5%) off on average against five etch rates of silicon, in baths with no oxidant. In our oxidations by peroxides, ωB97M-V is on average 14 kJ/mol (about 12% of the barrier) above CCSD(T) at 100 highest saddles whose O–O is over 1.7 Å, by up to 49, but on average level with it at 292 shorter ones. So a barrier with a long O–O is probably too high, and its choice between two mechanisms with unlike O–O lengths is unreliable. The products' complex is the lowest oxidised form that was found, which may lie further steps beyond the last saddle. In our own tests, three new searches in place of the one, with an earlier and less thorough way of following them up, moved 102 barriers by 4 kJ/mol (6%) on average, 13 of them by over 10, and by at most 26. Converging and vibrating the structures again in a triple-zeta basis on every atom moved 21 smaller cases' barriers by 1.2 kJ/mol (1.4%) on average, and by at most 4. The forces leave out the grid's response. Adding it, on a finer grid, moved 34 structures' free energies by 0.3 kJ/mol on average (0.4% of a typical barrier), and by at most 3.", "separate_reactants": {"about": "The zero of every level is the cluster alone at 1 mol/L, and the etchant together with its waters at 1 mol/L, each in the continuum.", "cluster": {"centre": "Si2", "centre's_charge": 1.17, "centre's_neighbours": [{"atoms": "Si2–Si5", "group": "SiH₃, which leaves", "length_ang": 2.356, "bond_order": 0.94, "charge": 0.35}, {"atoms": "Si2–F1", "group": "F", "length_ang": 1.63, "bond_order": 0.62, "charge": -0.58, "hydrogen_bonds_accepted": 0, "angle_from_the_leaving_atom": 108}, {"atoms": "Si2–F3", "group": "F", "length_ang": 1.63, "bond_order": 0.62, "charge": -0.58, "hydrogen_bonds_accepted": 0, "angle_from_the_leaving_atom": 108}, {"atoms": "Si2–Si4", "group": "SiH₃", "length_ang": 2.356, "bond_order": 0.94, "charge": 0.35, "angle_from_the_leaving_atom": 120}], "highest_filled_eV": -9.652, "lowest_empty_eV": 0.825}, "etchant_with_its_waters": {"molecules": "H₂O₂ + 6 H₂O", "highest_filled_eV": -10.468}}, "mechanism": "oxidation in several steps", "lowest_path_found": [{"point": "the reactants' complex", "molecules": "Si₃H₆F₂ + H₂O₂ + 6 H₂O", "free_energy_at_25_C_kJ_per_mol": {"ωB97M-V": 23.8, "PBE0-D3(BJ)": 28.7, "r²SCAN-D4": 24.8, "LC-ωPBE-D3(BJ)": 27.3, "ωB97M-V in C-PCM": 25.1}, "energy_without_thermal_terms_by_ωB97M-V_kJ_per_mol": -31.9, "centre": "Si2", "centre's_charge": 1.15, "centre's_neighbours": [{"atoms": "Si2–Si5", "group": "SiH₃, which leaves", "length_ang": 2.351, "bond_order": 0.94, "charge": 0.35}, {"atoms": "Si2–F1", "group": "F", "length_ang": 1.633, "bond_order": 0.61, "charge": -0.59, "hydrogen_bonds_accepted": 0, "angle_from_the_leaving_atom": 110}, {"atoms": "Si2–F3", "group": "F", "length_ang": 1.646, "bond_order": 0.59, "charge": -0.6, "hydrogen_bonds_accepted": 0, "angle_from_the_leaving_atom": 106}, {"atoms": "Si2–Si4", "group": "SiH₃", "length_ang": 2.352, "bond_order": 0.94, "charge": 0.36, "angle_from_the_leaving_atom": 123}]}, {"point": "saddle 1", "what": "Between the two ends of its descents, Si2–O7 forms and H21 moves from O7 to O9.", "unstable_mode_per_cm": "307i", "that_mode_mostly_changes": ["O9–H21", "O7–H21"], "free_energy_at_25_C_kJ_per_mol": {"ωB97M-V": 27.9, "PBE0-D3(BJ)": 28.1, "r²SCAN-D4": 17.6, "LC-ωPBE-D3(BJ)": 28.2, "ωB97M-V in C-PCM": 29.7}, "energy_without_thermal_terms_by_ωB97M-V_kJ_per_mol": -24.8, "note": "By ωB97M-V, with the thermal terms, it lies under a neighbouring minimum, and so is no barrier from that side.", "centre": "Si2", "centre's_charge": 1.16, "centre's_neighbours": [{"atoms": "Si2–Si5", "group": "SiH₃, which leaves", "length_ang": 2.36, "bond_order": 0.91, "charge": 0.32}, {"atoms": "Si2–F1", "group": "F", "length_ang": 1.711, "bond_order": 0.49, "charge": -0.64, "hydrogen_bonds_accepted": 0, "angle_from_the_leaving_atom": 92}, {"atoms": "Si2–F3", "group": "F", "length_ang": 1.652, "bond_order": 0.59, "charge": -0.6, "hydrogen_bonds_accepted": 0, "angle_from_the_leaving_atom": 118}, {"atoms": "Si2–Si4", "group": "SiH₃", "length_ang": 2.354, "bond_order": 0.93, "charge": 0.33, "angle_from_the_leaving_atom": 125}, {"atoms": "Si2–O7", "group": "OH(O)", "length_ang": 1.983, "bond_order": 0.36, "charge": -0.43, "hydrogen_bonds_accepted": 0, "angle_from_the_leaving_atom": 86}], "other_changing_bonds": [{"atoms": "O7–H21", "length_ang": 1.154, "bond_order": 0.47}, {"atoms": "O9–H21", "length_ang": 1.272, "bond_order": 0.36}]}, {"point": "intermediate 1", "what": "an adduct", "molecules": "Si₃H₇O₂F₂⁻ + H₃O⁺ + 5 H₂O", "free_energy_at_25_C_kJ_per_mol": {"ωB97M-V": 29.6, "PBE0-D3(BJ)": 29.1, "r²SCAN-D4": 17.2, "LC-ωPBE-D3(BJ)": 31.2, "ωB97M-V in C-PCM": 36.5}, "energy_without_thermal_terms_by_ωB97M-V_kJ_per_mol": -30.2, "centre": "Si2", "centre's_charge": 1.18, "centre's_neighbours": [{"atoms": "Si2–Si5", "group": "SiH₃, which leaves", "length_ang": 2.366, "bond_order": 0.89, "charge": 0.3}, {"atoms": "Si2–F1", "group": "F", "length_ang": 1.741, "bond_order": 0.46, "charge": -0.66, "hydrogen_bonds_accepted": 0, "angle_from_the_leaving_atom": 89}, {"atoms": "Si2–F3", "group": "F", "length_ang": 1.663, "bond_order": 0.57, "charge": -0.61, "hydrogen_bonds_accepted": 0, "angle_from_the_leaving_atom": 119}, {"atoms": "Si2–Si4", "group": "SiH₃", "length_ang": 2.359, "bond_order": 0.91, "charge": 0.31, "angle_from_the_leaving_atom": 126}, {"atoms": "Si2–O7", "group": "O(O)", "length_ang": 1.841, "bond_order": 0.47, "charge": -0.52, "hydrogen_bonds_accepted": 1, "angle_from_the_leaving_atom": 87}]}, {"point": "saddle 2", "what": "Between the two ends of its descents, Si5–O6 forms, Si2–Si5 breaks, O6–O7 breaks, H30 moves from O12 to O13 and H32 moves from O13 to O7.", "unstable_mode_per_cm": "435i", "that_mode_mostly_changes": ["O6–O7", "Si5–O6"], "free_energy_at_25_C_kJ_per_mol": {"ωB97M-V": 64.2, "PBE0-D3(BJ)": 49.7, "r²SCAN-D4": 11.2, "LC-ωPBE-D3(BJ)": 85.0, "ωB97M-V in C-PCM": 73.6}, "energy_without_thermal_terms_by_ωB97M-V_kJ_per_mol": 6.8, "centre": "Si2", "centre's_charge": 1.31, "centre's_neighbours": [{"atoms": "Si2–Si5", "group": "SiH₃, which leaves", "length_ang": 2.48, "bond_order": 0.65, "charge": 0.26}, {"atoms": "Si2–F1", "group": "F", "length_ang": 1.674, "bond_order": 0.54, "charge": -0.59, "hydrogen_bonds_accepted": 1, "angle_from_the_leaving_atom": 92}, {"atoms": "Si2–F3", "group": "F", "length_ang": 1.679, "bond_order": 0.52, "charge": -0.62, "hydrogen_bonds_accepted": 0, "angle_from_the_leaving_atom": 169}, {"atoms": "Si2–Si4", "group": "SiH₃", "length_ang": 2.364, "bond_order": 0.88, "charge": 0.29, "angle_from_the_leaving_atom": 94}, {"atoms": "Si2–O6", "group": "O(O)", "length_ang": 1.697, "bond_order": 0.69, "charge": -0.57, "hydrogen_bonds_accepted": 1, "angle_from_the_leaving_atom": 73}], "other_changing_bonds": [{"atoms": "Si5–O6", "length_ang": 2.562, "bond_order": 0.15}, {"atoms": "O6–O7", "length_ang": 1.634, "bond_order": 0.78}, {"atoms": "O12–H30", "length_ang": 1.032, "bond_order": 0.64}, {"atoms": "O13–H30", "length_ang": 1.532, "bond_order": 0.19}]}, {"point": "the products' complex", "molecules": "Si₃H₆OF₂ + 7 H₂O", "free_energy_at_25_C_kJ_per_mol": {"ωB97M-V": -530.1, "PBE0-D3(BJ)": -498.2, "r²SCAN-D4": -516.0, "LC-ωPBE-D3(BJ)": -515.7, "ωB97M-V in C-PCM": -531.4}, "energy_without_thermal_terms_by_ωB97M-V_kJ_per_mol": -583.4, "centre": "Si2", "centre's_charge": 1.62, "centre's_neighbours": [{"atoms": "Si2–Si5", "group": "SiH₃(O), which leaves", "length_ang": 3.149, "bond_order": 0, "charge": 1.03}, {"atoms": "Si2–F1", "group": "F", "length_ang": 1.616, "bond_order": 0.62, "charge": -0.58, "hydrogen_bonds_accepted": 0}, {"atoms": "Si2–F3", "group": "F", "length_ang": 1.627, "bond_order": 0.6, "charge": -0.59, "hydrogen_bonds_accepted": 0}, {"atoms": "Si2–Si4", "group": "SiH₃", "length_ang": 2.33, "bond_order": 0.92, "charge": 0.34}, {"atoms": "Si2–O6", "group": "O(Si)", "length_ang": 1.615, "bond_order": 0.77, "charge": -1.01, "hydrogen_bonds_accepted": 0}], "imaginary_modes_counted_as_real_per_cm": ["6i"]}], "barrier": {"at_25_C_kJ_per_mol": {"ωB97M-V": 64.2, "PBE0-D3(BJ)": 49.7, "r²SCAN-D4": 24.8, "LC-ωPBE-D3(BJ)": 85.0, "ωB97M-V in C-PCM": 73.6}, "range_over_the_methods_kJ_per_mol": 60.2, "that_range_as_percent_of_ωB97M-V's_barrier": 94, "by_ωB97M-V_it_runs": "from the separate reactants to saddle 2", "its_parts_by_ωB97M-V_kJ_per_mol": {"energy_in_a_vacuum": 28.3, "the_continuum": -21.5, "zero_point_energy": 0.8, "thermal_enthalpy": -1.8, "minus_T_times_entropy": 58.4}, "the_same_rise_by_the_structures'_B3LYP-D4_kJ_per_mol": 51.2}, "rates": [{"celsius": 25, "barrier_by_ωB97M-V_kJ_per_mol": 64.2, "log10_of_the_rate_per_second_with_1_mol_per_L_of_etchant": {"ωB97M-V": 1.5, "PBE0-D3(BJ)": 4.1, "r²SCAN-D4": 8.4, "LC-ωPBE-D3(BJ)": -2.1, "ωB97M-V in C-PCM": -0.1}, "log10_of_the_dilute_rate_constant_from_the_separate_reactants_by_ωB97M-V_L_per_mol_s": 1.5}, {"celsius": 80, "barrier_by_ωB97M-V_kJ_per_mol": 75.3, "log10_of_the_rate_per_second_with_1_mol_per_L_of_etchant": {"ωB97M-V": 1.7, "PBE0-D3(BJ)": 3.9, "r²SCAN-D4": 7.8, "LC-ωPBE-D3(BJ)": -1.3, "ωB97M-V in C-PCM": 0.3}}], "net_reaction": {"about": "That bond's reaction with the neutral reagent, between separate molecules in the continuum with no explicit water, each at 1 mol/L but for water, which is pure. The path's own products may differ from these, as by taking up water. Against eight measured equilibria, ωB97M-V's net reactions are 28 kJ/mol (109%) too favourable for the four in which HF replaces a borate's OH, and 6 (47%) off on average for the rest.", "smiles": "F[Si](F)([SiH3])[SiH3] + OO >> F[Si](F)([SiH3])O[SiH3] + O", "free_energy_at_25_C_kJ_per_mol": {"ωB97M-V": -549.8, "PBE0-D3(BJ)": -523.6, "r²SCAN-D4": -539.0, "LC-ωPBE-D3(BJ)": -538.9, "CCSD(T)": -560.7, "ωB97M-V in C-PCM": -552.3}, "energy_without_thermal_terms_by_ωB97M-V_kJ_per_mol": -565.6}, "starts_in_the_search": 8804, "series": ["Si–SiH₃, with F or SiH₃ on the centre, in which what changes is the number of SiH₃ groups on the centre", "Si(SiH₃)–SiH₃, with H or F on the centre, in which what changes is the number of F groups on the centre", "Si(SiH₃)–SiH₃, with OH or F on the centre, in which what changes is the number of F groups on the centre", "MF₂ with two M′H₃ groups, one of which leaves, in which what changes is the elements M and M′", "Si(SiH₃)F₂–SiH₃ with each etchant"], "structures_ang": {"the separate cluster": ["F 0.910 0.989 1.767", "Si 0.670 0.075 0.439", "F 2.112 -0.649 0.212", "Si 0.292 1.518 -1.384", "Si -0.909 -1.588 0.980", "H 1.452 2.432 -1.536", "H -0.944 2.298 -1.127", "H 0.124 0.700 -2.611", "H -2.196 -0.929 1.316", "H -0.420 -2.374 2.141", "H -1.090 -2.474 -0.197"], "the reactants' complex": ["F -2.736 -1.750 -1.419", "Si -2.689 -0.328 -2.221", "F -4.166 -0.353 -2.946", "Si -1.125 -0.451 -3.974", "Si -2.768 1.453 -0.687", "O 0.642 0.536 -0.941", "O -0.331 -0.518 -1.023", "O 2.821 0.828 2.753", "O -0.215 -1.648 1.329", "O 0.627 1.855 1.456", "O -1.006 0.358 3.073", "O 2.900 -0.847 -1.001", "O 2.547 -1.607 1.600", "H -0.414 -1.754 -3.919", "H -0.148 0.658 -3.864", "H -1.823 -0.342 -5.283", "H -4.053 2.187 -0.829", "H -1.653 2.395 -0.946", "H -2.669 0.923 0.695", "H 0.524 2.802 1.280", "H -0.322 -0.933 -0.097", "H 2.632 0.845 3.703", "H 2.048 1.276 2.329", "H 0.755 -1.717 1.489", "H -0.538 -1.001 2.001", "H 1.510 0.038 -1.035", "H 0.601 1.408 0.573", "H -1.938 0.566 2.907", "H -0.501 1.013 2.534", "H 2.855 -1.611 -1.597", "H 2.857 -1.224 -0.087", "H 3.066 -2.292 2.049", "H 2.709 -0.763 2.100"], "saddle 1": ["F -2.663 1.150 -3.313", "Si -1.734 0.349 -2.120", "F -0.970 1.752 -1.698", "Si -0.595 -1.033 -3.648", "Si -3.666 -0.262 -0.910", "O 0.720 -0.477 -0.925", "O -0.700 -0.512 -0.663", "O 3.092 0.741 2.434", "O -0.900 0.217 1.642", "O 1.959 1.732 0.140", "O -0.134 2.778 1.553", "O 1.535 -2.551 0.464", "O 1.157 -1.109 2.761", "H 0.634 -0.372 -4.167", "H -1.473 -1.298 -4.821", "H -0.214 -2.348 -3.070", "H -4.402 0.967 -0.503", "H -3.427 -1.085 0.303", "H -4.553 -1.036 -1.821", "H 2.445 2.193 -0.560", "H -0.805 -0.143 0.425", "H 3.963 0.359 2.250", "H 2.791 1.126 1.575", "H -0.183 -0.266 2.137", "H -0.662 1.187 1.687", "H 1.036 -1.317 -0.462", "H 1.514 0.963 -0.294", "H 0.183 3.139 2.395", "H 0.680 2.559 1.039", "H 1.392 -2.172 1.366", "H 0.944 -3.317 0.407", "H 1.122 -1.448 3.668", "H 1.914 -0.462 2.730"], "intermediate 1": ["F -2.553 0.930 -3.358", "Si -1.601 0.210 -2.090", "F -0.833 1.665 -1.849", "Si -0.515 -1.253 -3.588", "Si -3.606 -0.242 -0.919", "O 0.722 -0.565 -0.867", "O -0.717 -0.501 -0.640", "O 3.119 0.769 2.419", "O -0.849 0.411 1.722", "O 2.034 1.633 0.056", "O 0.049 2.797 1.473", "O 1.364 -2.580 0.745", "O 1.063 -0.870 2.895", "H -1.396 -1.573 -4.748", "H -0.131 -2.551 -2.970", "H 0.722 -0.649 -4.162", "H -4.386 1.016 -0.741", "H -3.465 -0.872 0.422", "H -4.446 -1.156 -1.746", "H 2.540 2.027 -0.670", "H -0.831 0.040 0.754", "H 3.956 0.304 2.268", "H 2.840 1.101 1.531", "H -0.128 -0.090 2.243", "H -0.547 1.393 1.659", "H 0.971 -1.369 -0.324", "H 1.558 0.852 -0.328", "H 0.806 2.550 0.882", "H -0.534 3.355 0.934", "H 1.241 -2.110 1.602", "H 0.707 -3.294 0.748", "H 0.972 -1.092 3.835", "H 1.871 -0.287 2.810"], "saddle 2": ["F -2.567 -1.147 -0.297", "Si -1.090 -1.876 -0.599", "F -1.000 -1.132 -2.102", "Si -1.174 -4.065 -1.490", "Si -0.904 -2.652 1.749", "O 0.314 -1.175 0.046", "O 1.360 -0.421 -0.958", "O -0.211 1.093 1.707", "O -2.242 1.663 -0.102", "O 1.585 3.845 -0.603", "O 0.001 1.922 -1.656", "O 1.941 2.428 1.508", "O 3.331 0.481 0.607", "H 0.219 -4.515 -1.771", "H -1.764 -5.030 -0.523", "H -1.946 -4.156 -2.762", "H 0.144 -3.711 1.851", "H -0.638 -1.672 2.840", "H -2.197 -3.319 2.105", "H 1.087 4.665 -0.457", "H 0.836 0.382 -1.205", "H -0.864 1.881 -1.181", "H 1.029 1.945 1.619", "H -2.634 0.775 -0.205", "H -0.959 1.449 1.177", "H -2.985 2.286 -0.082", "H 0.961 3.230 -1.072", "H 0.024 0.263 1.237", "H -0.220 1.943 -2.600", "H 2.576 1.677 1.197", "H 1.826 3.057 0.705", "H 2.617 0.071 0.038", "H 3.543 -0.181 1.283"], "the products' complex": ["F -2.835 -0.793 -1.167", "Si -1.990 -2.169 -1.113", "F -3.115 -3.225 -1.632", "Si -1.334 -2.821 1.025", "Si 0.614 -1.730 -2.827", "O -0.885 -2.184 -2.290", "O -0.336 -0.236 -0.109", "O -0.541 2.128 -1.462", "O -0.903 1.046 2.223", "O 2.345 0.061 0.454", "O -1.369 3.422 0.879", "O 2.245 2.137 -1.378", "O 1.767 1.061 2.919", "H -1.887 -1.879 2.027", "H -1.854 -4.184 1.309", "H 0.146 -2.845 1.097", "H 0.630 -0.281 -3.125", "H 1.639 -2.058 -1.812", "H 0.872 -2.500 -4.065", "H 2.256 0.378 1.391", "H 0.635 -0.265 0.049", "H -1.301 2.617 1.447", "H -0.839 2.672 -0.697", "H -0.792 0.487 1.409", "H 0.438 2.233 -1.489", "H -1.569 0.597 2.764", "H 3.014 -0.639 0.463", "H -0.470 0.578 -0.658", "H -2.311 3.649 0.874", "H 2.374 1.380 -0.759", "H 2.630 1.844 -2.217", "H 0.786 1.050 2.803", "H 1.941 0.470 3.667"]}, "run_times": ["search by a learned potential (OrbMol-v2) plus a model of solvation (33 atoms): 912 s on 32 vCPUs (AMD EPYC).", "convergence of saddles, with the descents to their ends, by B3LYP-D4 in C-PCM water, in PySCF, 2 runs (33 atoms): 815 to 1,350 s each on 16 vCPUs (AMD EPYC).", "relaxation of the lowest candidates by B3LYP-D4 in C-PCM water, in PySCF, 3 runs (33 atoms): 514 to 1,003 s each on 16 vCPUs (AMD EPYC, Intel Xeon).", "vibrations by B3LYP-D4 in C-PCM water, in PySCF, 5 runs (33 atoms): 997 to 1,175 s each on 32 vCPUs (AMD EPYC, Intel Xeon).", "search by a learned potential (OrbMol-v2) plus a model of solvation, 3 runs (11 to 22 atoms): 17 to 848 s each on 16 vCPUs (AMD EPYC, Intel Xeon).", "relaxation of the lowest candidates by B3LYP-D4 in C-PCM water, in PySCF, 4 runs (3 to 12 atoms): 17 to 227 s each on 4 vCPUs (AMD EPYC).", "vibrations by B3LYP-D4 in C-PCM water, in PySCF, 4 runs (3 to 12 atoms): 7 to 282 s each on 4 vCPUs (AMD EPYC).", "relaxation of the lowest candidates by B3LYP-D4 in C-PCM water, in PySCF (22 atoms): 221 s on 8 vCPUs (AMD EPYC).", "vibrations by B3LYP-D4 in C-PCM water, in PySCF (22 atoms): 332 s on 16 vCPUs (AMD EPYC).", "search by a learned potential (OrbMol-v2) plus a model of solvation, 2 runs (3 to 4 atoms): 10 to 60 s each on 4 vCPUs (AMD EPYC).", "def2-TZVPD single points in PySCF, in four functionals in SMD water, and in ωB97M-V also in C-PCM and a vacuum, 5 runs (33 atoms): 602 to 1,060 s each on 8 vCPUs (AMD EPYC, Intel Xeon).", "def2-TZVPD single points in PySCF, in four functionals in SMD water, and in ωB97M-V also in C-PCM and a vacuum, 5 runs (3 to 22 atoms): 18 to 386 s each on 4 vCPUs (AMD EPYC, Intel Xeon)."]}